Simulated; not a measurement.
{"formula": "Nb4W3", "space_group": "R-3m", "property": "relaxed structure and formation energy", "method": {"name": "r²SCAN", "program": "our DFT code", "known_error": "On alloys and other crystals with few anions or none in our tests, it missed measured formation enthalpies by 0.05 eV per atom and volumes by 1.5% on average. Its competing phases and elements may have used any of our builds. Put on one zero, their energies agreed within 0.13 meV per atom in nine of ten, but about one magnetic run in fifty ended in another state."}, "notes": ["A learned potential took the relaxation's first steps, and DFT finished it. No distortion of lower symmetry was looked for, except any that an order of spins or orbitals brings, so the crystal may be unstable against one.", "The values with spin–orbit coupling rest on a further run, with no atom moved. All the others leave it out. In our tests on six compounds, our DFT code and VASP differed by 0.01 eV per atom on average in the coupling's effect on the formation energy.", "The hull is built from a list of measured and predicted phases of these elements, in the same method. Most of those were relaxed by a learned potential and then loosely by DFT, which in a few left the potential's cell as it was.", "In our tests the cohesive energies of 22 transition metals missed by 0.4 eV per atom on average, and a compound carries its elements' errors in proportion.", "The states at the Fermi level are averaged over about 0.1 eV.", "A label such as Nb1 counts that element's sites, in the structure's order.", "The formation energy is relative to bcc Nb and bcc W.", "Our list of phases has no other structure of this formula, so none was compared."], "structure": {"cell": {"a": 4.58, "c": 19.545}, "sites": [["Nb", "6c", 0, 0, 0.285], ["Nb", "6c", 0, 0, 0.4295], ["W", "3a", 0, 0, 0], ["W", "6c", 0, 0, 0.1425]], "relaxed_in": "r²SCAN", "before_relaxation": {"source": "a calculated one from the Open Quantum Materials Database", "space_group": "R-3m", "cell": {"a": 4.593, "c": 19.69}, "sites": [["Nb", "6c", 0, 0, 0.2851], ["Nb", "6c", 0, 0, 0.4295], ["W", "3a", 0, 0, 0], ["W", "6c", 0, 0, 0.1425]]}}, "values": {"formation_energy_eV_per_atom": -0.044, "energy_above_hull_meV_per_atom": 6, "cohesive_energy_eV_per_atom": 7.13, "band_gap_eV": 0.0, "states_at_fermi_level_per_eV_per_atom": 0.81, "unenhanced_sommerfeld_coefficient_mJ_per_K2_per_mol_of_atoms": 1.9, "density_g_per_cm3": 12.95, "volume_Å3_per_atom": 16.9, "magnetic_order": "none", "formation_energy_with_spin_orbit_eV_per_atom": -0.033, "band_gap_with_spin_orbit_eV": 0.0, "states_at_fermi_level_with_spin_orbit_per_eV_per_atom": 0.81, "dimensions_of_bonding": 3, "is_polar": false, "nearest_neighbours_Å": {"Nb–Nb": 2.76, "Nb–W": 2.78, "W–W": 2.79}, "neighbours": {"Nb1": "7 W (1 at 2.78, 3 at 2.81 and 3 at 3.22 Å) and 7 Nb (3 at 2.80, 1 at 2.83 and 3 at 3.25 Å)", "Nb2": "5 Nb (1 at 2.76, 3 at 2.80 and 1 at 2.83 Å) and 9 W (3 at 2.79, 3 at 3.23 and 3 at 3.24 Å)", "W1": "2 W at 2.79 Å and 12 Nb (6 at 2.81 and 6 at 3.24 Å)", "W2": "10 Nb (4 at 2.78 to 2.79 and 6 at 3.22 to 3.23 Å) and 4 W (1 at 2.79 and 3 at 2.81 Å)"}, "lowest_mixture_of_other_formulas": [{"formula": "NbW", "space_group": "Fd-3m", "share_of_atoms": 0.857, "formation_energy_eV_per_atom": -0.058, "structure_is_from": "OQMD"}, {"formula": "Nb", "share_of_atoms": 0.143}], "energy_above_that_mixture_meV_per_atom": 6}, "notes_on_the_results": {"notes": ["The relaxed crystal is itself among the listed phases, one from OQMD.", "No lower state came from starting with parallel or opposed spins."]}, "run_times": {"relaxation_and_ground_state": ["The learned potential PET-MAD, first guess at the structure, which DFT may not use (7 atoms): 13 s on 4 vCPUs (AMD EPYC).", "Our DFT code, r²SCAN single point, 11 runs: from 5 s (7 atoms, 108 k-points, spin-polarised) to 28 s (14 atoms, 169 k-points, spin-polarised, light settings) on 4 vCPUs, summing to 2.7 min.", "Our DFT code, r²SCAN single point (7 atoms, 320 k-points, spin-polarised, light settings): 3 s on one H100 GPU.", "Our DFT code, r²SCAN relaxation (7 atoms, 320 k-points, 5 steps): 14 s on 16 vCPUs (Intel Xeon).", "Our DFT code, r²SCAN single point with band energies (7 atoms, 392 k-points, bands at 208 k-points): 10 s on 4 vCPUs (AMD EPYC 9R45).", "Our DFT code, r²SCAN single point with density of states (7 atoms, 196 k-points, 1,568-point k-mesh for the density of states): 9 s on 4 vCPUs (Intel Xeon 6975P-C).", "Our DFT code, r²SCAN+SOC single point with density of states (7 atoms, 196 k-points, 1,568-point k-mesh for the density of states): 12 s on 16 vCPUs (AMD EPYC).", "Together these used 20 vCPU-minutes and 3 s of an H100."]}}